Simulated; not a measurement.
{"property": "XPS core-level shifts at a defect", "host": "crystalline InGaZnO₄, with Ga and Zn ordered in rows", "formula": "InGaZnO4", "space_group": "P2/m", "defect": "a vacancy of O next to an interstitial H", "symbol": "v_O–H_i(+1)", "charge": 1, "series": ["Core-level shifts of the host's atoms around an interstitial guest next to a vacancy of O in crystalline InGaZnO₄, with Ga and Zn ordered in rows"], "method": "Every value is calculated by DFT, and not measured, in the plane-wave PAW program VASP 6.6.1. The cell has 168 sites, on a lattice from r²SCAN in our DFT code, with one mean-value k-point, a cutoff of 410 eV, a finer grid for the density than usual and the PAW files Ga_d_GW, H, In_d, O and Zn. The start is the lowest state of this charge in an earlier search of many sites, shapes and spins, in r²SCAN and HSE06. Its relaxation is in the meta-GGA r²SCAN, as a closed shell. That state's bonds, charges and core levels are used to choose at most three atoms, within 5.5 Å of the defect. On that structure, r²SCAN, the screened hybrid HSE06 and the GGA PBEsol give each one's binding energy as the difference of two total energies (ΔSCF), without and with a whole core hole. Its electron leaves the cell, the valence electrons relax, and the atoms and the other core electrons are held. The hole has no spin, and there is no spin–orbit coupling. Such an energy holds a constant of the PAW file, so only its shift is given, from a reference in the same supercell. Our own code aligns each cell with the perfect one by its far atoms' core levels, and takes out the potential of a charged defect's images, as Kumagai and Oba's point charges (Phys. Rev. B 89, 195205) in the crystal's calculated static permittivity. Bader charges are from critic2, with the smooth valence density summed in the whole density's basins, so they can differ from all-electron ones. The warm-ups start from neutral atoms' density, which in a charged cell draws a harmless warning from VASP's mixer (BRMIX).", "definitions": "A positive shift is to a higher binding energy. It's that between two peaks of one sample, with one Fermi level, in the limit of few defects. A defect that moves the Fermi level also moves all the peaks together, which isn't counted. A charged defect's own potential is counted, with no screening by free carriers or by a nearby defect of the other sign. The initial-state part is from the Kohn–Sham core level in the ground state, and the screening part is the rest, which is negative where the electrons screen the hole better than at the reference. The final state is the one that an SCF with a closed shell reached, and there are no satellites, widths or intensities. Few atoms lie beside a dilute defect, so a shift doesn't show that its peak could be seen. A small v is a vacancy.", "lab_check": "This method missed its lab check, whose mark was a mean miss of 25%. On 36 shifts of a host's atom with one or two known bonds changed, r²SCAN's mean miss was 0.63 eV, or 56% of the measured shifts' mean size (59% in HSE06 and 52% in PBEsol). Of the 34 that were measured at 0.3 eV or more, it gave 33 the right sign and 1 almost no shift, but it gave the smaller shift of Si–H in silicon the wrong sign. All are lines of O, C, Si, Ge or As, so no metal's line was checked, and none was measured at a lone defect in a bulk crystal. They are of the same bond at a surface, at an interface or in a film, where its strain, screening and charge differ. Our shift was too large in 13 of the 14 where our defect was charged (mostly O–H), and too small in 15 of the 22 where it was neutral. On 6 shifts between two forms of a guest, mostly in heavily doped or implanted samples, r²SCAN's mean miss was 2.55 eV (89%), with every sign right. Most of that miss is from two shifts in SiO₂ between forms of opposite charge, which it made about 2.5 times too large.", "known_error": "In our tests in r²SCAN, a cell about twice as large moved 35 shifts at 16 charged defects by a mean 0.02 eV (1.5% of their mean size) and at most 0.08, and 12 shifts at 6 neutral ones by a mean 0.04 eV (6%) and at most 0.15, at a deep defect in silicon. A cutoff of 600 eV with harder PAW files for the light elements moved 20 shifts by a mean 0.01 eV (0.7%). Like atoms' core levels in the perfect cells differ by up to 0.04 eV, and mostly by under 0.01, so a shift of under 0.1 eV means little. Searching 61 defects again, with three times the random moves, found a lower state at 7 of their 183 stable charges (4%).", "notes": ["H has no core level."], "lines": [{"line": "Ga 2p", "atom": "Ga2", "which": "the Ga whose bonds the defect changes most, or one of several such, which is on or near a site of its own, 1.8 Å from the nearest part of the defect", "neighbours_in_r²SCAN": "1 H at 1.77 Å and 4 O at 1.89 to 2.09 Å", "Bader_charge_in_r²SCAN_e": 1.8, "against": "the line of Ga in the perfect crystal", "shift_eV": {"r²SCAN": 0.58, "HSE06": 0.63, "PBEsol": 0.53}, "agreement_between_methods": "The three methods agree on the sign. They span 0.10 eV, or 17% of their mean size.", "parts_in_r²SCAN_eV": {"initial_state": 0.8, "screening": -0.22}, "alignment_and_images_included_in_r²SCAN_eV": 0.26, "reference_sites_in_r²SCAN": [{"neighbours": "5 O at 1.88 to 2.15 Å", "Bader_charge_e": 1.93}]}, {"line": "O 1s", "atom": "O8", "which": "of the O at and around the defect, the one with the largest initial-state shift, which is on or near a site of its own, 2.6 Å from the nearest part of the defect", "neighbours_in_r²SCAN": "2 Ga at 1.87 to 1.96 Å and 2 Zn at 2.05 to 2.20 Å", "Bader_charge_in_r²SCAN_e": -1.29, "against": "the line of O on the same kind of site in the perfect crystal", "shift_eV": {"r²SCAN": 0.75, "HSE06": 0.77, "PBEsol": 0.72}, "shift_from_the_mean_line_of_all_its_sites_eV": {"r²SCAN": 1.01, "HSE06": 1.04, "PBEsol": 0.98}, "agreement_between_methods": "The three methods agree on the sign. They span 0.05 eV, or 7% of their mean size.", "parts_in_r²SCAN_eV": {"initial_state": 0.87, "screening": -0.12}, "alignment_and_images_included_in_r²SCAN_eV": 0.25, "reference_sites_in_r²SCAN": [{"share": 0.25, "neighbours": "2 Ga at 1.88 to 2.15 Å and 2 Zn at 1.97 to 1.98 Å", "Bader_charge_e": -1.3, "shift_from_the_mean_eV": 0.07}, {"is_this_atom's": true, "share": 0.25, "neighbours": "2 Ga at 1.89 to 1.90 Å and 2 Zn at 1.99 to 2.34 Å", "Bader_charge_e": -1.3, "shift_from_the_mean_eV": 0.27}, {"share": 0.25, "neighbours": "1 Zn at 1.98 Å and 3 In at 2.15 to 2.17 Å", "Bader_charge_e": -1.28, "shift_from_the_mean_eV": -0.24}, {"share": 0.25, "neighbours": "1 Ga at 1.94 Å and 3 In at 2.21 to 2.23 Å", "Bader_charge_e": -1.3, "shift_from_the_mean_eV": -0.1}]}, {"line": "Zn 2p", "atom": "Zn4", "which": "the Zn whose bonds the defect changes most, or one of several such, which is on or near a site of its own, 2.0 Å from the nearest part of the defect", "neighbours_in_r²SCAN": "4 O at 1.96 to 2.20 Å", "Bader_charge_in_r²SCAN_e": 1.27, "against": "the line of Zn in the perfect crystal", "shift_eV": {"r²SCAN": 0.86, "HSE06": 0.89, "PBEsol": 0.8}, "agreement_between_methods": "The three methods agree on the sign. They span 0.09 eV, or 11% of their mean size.", "parts_in_r²SCAN_eV": {"initial_state": 1.13, "screening": -0.27}, "alignment_and_images_included_in_r²SCAN_eV": 0.26, "reference_sites_in_r²SCAN": [{"neighbours": "5 O at 1.97 to 2.34 Å", "Bader_charge_e": 1.33}]}], "structure_in_r²SCAN": {"shape": "One H lies between the sites, with 1 Ga at 1.77 Å and 2 Zn at 1.99 to 2.00 Å. A 4-fold site of O is empty, 0.30 Å from the H. The empty site of O is of kind 1 of 4, which has 2 Ga at 1.88 to 2.15 Å and 2 Zn at 1.97 Å in the perfect crystal.", "largest_force_eV_per_Å": 0.03, "triplet_above_the_closed_shell_at_this_structure_and_k_point_eV": 2.61, "nearest_and_most_shifted_atoms": {"columns": "atom, x, y and z (Å from the defect's middle), Bader charge (e), and initial-state shift (eV; Ga 2p, In 3d, O 1s and Zn 2p) from its own site in the perfect crystal, or for one of the defect's own atoms from its reference", "rows": ["H1 0.034 0.018 -0.147 -0.48 –", "Ga2 1.565 0.907 -0.178 +1.80 +0.80", "Zn3 -1.754 0.905 -0.226 +1.27 +1.12", "Zn4 -0.090 -1.970 -0.223 +1.27 +1.13", "Ga5 -0.065 -0.036 2.528 +1.88 +0.66", "O6 1.445 0.839 1.903 -1.29 +0.81", "O7 -1.593 0.888 1.966 -1.29 +0.86", "O8 -0.028 -1.822 1.971 -1.29 +0.87", "O9 1.569 0.909 -2.099 -1.30 +0.36", "O10 -0.117 -1.938 -2.182 -1.28 +0.40", "O11 -1.739 0.874 -2.184 -1.27 +0.40", "In12 -0.091 -0.049 -3.259 +1.94 +0.25", "O13 3.172 -0.053 0.058 -1.30 +0.37", "O14 1.539 2.781 0.052 -1.30 +0.37", "O15 1.611 -2.866 0.153 -1.30 +0.39", "O16 -1.678 2.831 0.141 -1.30 +0.37", "O17 -0.065 -0.036 4.360 -1.31 +0.61"]}, "primitive_cell_Å": ["6.6346 0.0248 0.0275", "-1.6479 2.8543 0.0000", "1.6985 0.9806 8.6074"], "supercell_matrix": [[-2, -3, 1], [0, 3, -1], [-1, -3, -1]], "nearest_image_Å": 13.2}, "run_times": ["r²SCAN relaxation in VASP, with core levels and a triplet's single point (168 atoms): 1,560 s on 16 vCPUs (AMD EPYC).", "r²SCAN relaxation of the perfect cell in VASP, with core levels (168 atoms): 1,183 s on 16 vCPUs (AMD EPYC).", "r²SCAN single point in VASP, and its Bader charges in critic2, 2 runs (168 atoms): 760 to 2,582 s each on 16 vCPUs (AMD EPYC).", "r²SCAN single points without a core hole and with each, in VASP, from a semilocal warm-up, 4 runs (168 atoms): 829 to 6,500 s each on 16 vCPUs (AMD EPYC, Intel Xeon).", "HSE06 single point without a core hole, in VASP, from a semilocal warm-up, 2 runs (168 atoms): 3,286 to 3,777 s each on 16 vCPUs (AMD EPYC).", "HSE06 single point with a core hole, in VASP, from a semilocal warm-up, 9 runs (168 atoms): 2,747 to 4,412 s each on 16 vCPUs (AMD EPYC, Intel Xeon).", "PBEsol single points without a core hole and with each, in VASP, from a semilocal warm-up, 4 runs (168 atoms): 487 to 3,202 s each on 16 vCPUs (AMD EPYC).", "PBEsol single point without a core hole, in VASP, from a semilocal warm-up (168 atoms): 293 s on 16 vCPUs (AMD EPYC)."]}